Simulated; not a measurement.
{"formula": "Ti4C3", "space_group": "C2/m", "property": "phonon-limited electrical resistivity", "method": {"name": "Harmonic phonons and their coupling to the electrons by linear response in r²SCAN, without spin–orbit coupling, and then the Boltzmann equation, whose result our own script scales to the converged plasma energy", "program": "dft", "known_error": "In our tests it gave 0.35 to 1.6 times the measured resistivities of 37 compounds, and typically 0.85 times."}, "notes": ["The mesh of phonons stands for a supercell 12 Å wide. The electrons' smearing of 0.4 eV, with which the phonons were calculated, can hide a weak charge-density wave. For the sums over the Fermi surface, the phonons and their coupling were interpolated onto a much denser mesh.", "The resistivity that is given without an axis is the inverse of the conductivity's mean over directions, the mean free path is a mean too, and the plasma energy a root mean square.", "In our tests on 20 superconductors, λ in r²SCAN was typically 1.5 times the value inferred from experiment."], "caution": "Some of these results are doubtful; see the notes after them.", "structure": {"cell": {"a": 11.187, "b": 3.093, "c": 5.251, "beta": 117.33}, "sites": [["Ti", "4i", 0.1315, 0, 0.4591], ["Ti", "4i", 0.3713, 0, 0.0248], ["C", "2a", 0, 0, 0], ["C", "4i", 0.2628, 0, 0.2671]], "relaxed_in": "r²SCAN", "starting_structure": "a calculated one from the Alexandria database"}, "values": {"resistivity_300K_microohm_cm": 29, "principal_resistivity_300K_microohm_cm": [24, 29, 38], "directions_of_principal_resistivity": ["at 2° to a", "along b", "at 25° to c"], "resistivity_rise_300K_percent_per_K": 0.49, "resistivity_77K_microohm_cm": 1.4, "resistivity_of_8nm_wire_along_best_of_three_axes_300K_microohm_cm": 38, "current_weighted_mean_free_path_300K_nm": 7.0, "drude_lifetime_300K_fs": 16, "electronic_thermal_conductivity_by_wiedemann_franz_300K_W_per_m_K": 25, "plasma_energy_eV": 3.2, "principal_plasma_energy_eV": [2.8, 3.2, 3.6], "directions_of_principal_plasma_energy": ["at 21° to c", "along b", "at 6° to a"], "root_mean_square_fermi_speed_1e6_m_per_s": 0.36, "states_of_both_spins_at_fermi_level_per_eV_per_atom": 0.36, "electron_phonon_coupling_lambda": 0.34, "transport_electron_phonon_coupling": 0.34, "phonon_energy_below_which_half_of_the_transport_coupling_lies_meV": 38, "phonon_energy_below_which_half_of_the_resistivity_at_77K_lies_meV": 29}, "ground_state": {"method": "r²SCAN", "program": "dft", "energy_above_hull_meV_per_atom": 116, "magnetic_order": "none"}, "notes_on_the_results": {"notes": ["In μΩ cm, the resistivity is 1207 times the transport coupling, λ_tr, over the square of the plasma energy in eV, times 0.76 for how fully 300 K excites the phonons, and times 0.97 for the rest: the current favours the states that scatter least, and the bands change within kT of the Fermi level. The rise with temperature and the value at 77 K are by Ziman's formula, which at 77 K lay 10 to 80% above the full Boltzmann equation in our tests.", "The wire is a square one along a, the best of three directions at right angles, whose walls scatter every electron diffusely. Wires in other directions may differ: in our two tests on cubic metals, they gave up to 7% more in NiAl, and about twice as much in ReO₃.", "The mean free path isn't scaled to the converged plasma energy, and its convergence with the mesh for the Fermi surface wasn't checked. With an eighth of the points on the mesh for the Fermi surface, the resistivity comes out within 1%, and the wire's differs by 1%. The full mesh's density of states is within 3% of the converged one. The phonons' own mesh wasn't refined. At q = (0, 0, 0.5), q = (0.5, 0.5, 0) and q = (1, 0, −0.5) in the reciprocal axes of the cell that is given, where a distortion would double the primitive cell, the phonons are merely interpolated, so an instability there could be missed."]}, "run_times": {"this_property": ["r²SCAN single point, 2 runs (7 atoms): 10 s (120 k-points) and 33 s (1,080 k-points) on 4 vCPUs (Intel Xeon).", "r²SCAN relaxation (7 atoms, 480 k-points, 3 steps): 6 s on 16 vCPUs (AMD EPYC).", "r²SCAN DFPT electron–phonon coupling with its ground state, Boltzmann resistivity and Eliashberg equations (7 atoms, 432 k-points, 16-point q-mesh, 8,192-point fine k- and q-mesh): 40 min on 60 vCPUs (Intel Xeon).", "Together these used 40 vCPU-hours."]}}